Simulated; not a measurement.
{"formula": "Ba3Ge6O12N2", "space_group": "P-3", "property": "Seebeck coefficient against doping and temperature", "of": {"carriers": "holes"}, "method": {"name": "Boltzmann equation at a constant relaxation time, on r²SCAN's bands with spin–orbit coupling", "program": "The DFT code and BoltzTraP2 26.3.1", "known_error": "In our only tests with gaps over 1 eV in r²SCAN, on three oxides and TiCoSb, whose gaps reach 2.2 eV, it fell short of all 14 measured coefficients, typically by a third."}, "notes": ["BoltzTraP2 interpolated the bands from 60 k-points that symmetry leaves distinct, and misses further points near the edges by about 2 meV.", "Each mass is that of one parabolic band with as many holes and the same conductivity or Seebeck coefficient.", "The values without an axis are for grains of all orientations side by side.", "While one sign of carrier conducts, the coefficient depends on how the relaxation time changes with energy, and not on its length. The second set of values has scattering in proportion to the density of states, which in doped crystals missed measurements by more, nearly always falling short, and sometimes had the wrong sign.", "Doping only moves the Fermi level in the static crystal's bands, which is crude at 10²¹ per cm³. Phonon drag and polarons are left out, and whether the crystal can be so doped or so heated isn't calculated.", "The remaining notes are on the crystal's structure and ground state.", "The gap in r²SCAN is typically 20 to 30% too narrow, by our tests."], "caution": "Some of these results are doubtful; see the notes after them.", "structure": {"cell": {"a": 7.774, "c": 6.648}, "sites": [["Ba", "1a", 0, 0, 0], ["Ba", "2d", "1/3", "2/3", 0.1062], ["Ge", "6g", 0.1624, 0.4035, 0.6176], ["O", "6g", 0.0218, 0.3168, 0.3913], ["O", "6g", 0.0469, 0.3571, 0.8454], ["N", "2d", "1/3", "2/3", 0.5621]], "relaxed_in": "r²SCAN", "starting_structure": "a guess, made by putting other elements into another crystal's structure, and relaxing or resizing it with learned potentials"}, "values": {"net_doping_per_cm3": [1e+18, 1e+19, 1e+20, 1e+21], "seebeck_coefficient_microvolt_per_K": {"300 K": [689, 491, 300, 132], "600 K": [770, 572, 374, 179], "900 K": [801, 603, 404, 206]}, "seebeck_coefficient_with_scattering_by_density_of_states_microvolt_per_K": {"300 K": [568, 371, 184, 63], "600 K": [699, 501, 305, 129], "900 K": [757, 559, 361, 171]}, "seebeck_coefficient_by_axis_microvolt_per_K": {"a": {"300 K": [670, 473, 282, 113], "600 K": [757, 559, 361, 168], "900 K": [800, 602, 404, 208]}, "c": {"300 K": [707, 510, 318, 147], "600 K": [781, 582, 384, 186], "900 K": [802, 604, 405, 204]}}, "conductivity_over_relaxation_time_1e18_per_ohm_m_s": {"300 K": [0.0074, 0.074, 0.71, 5.7], "600 K": [0.0047, 0.047, 0.46, 4.1], "900 K": [0.0034, 0.034, 0.33, 3.0]}, "conductivity_over_relaxation_time_by_axis_1e18_per_ohm_m_s": {"a": {"300 K": [0.0056, 0.055, 0.53, 3.8], "600 K": [0.0031, 0.031, 0.3, 2.6], "900 K": [0.0021, 0.021, 0.21, 1.9]}, "c": {"300 K": [0.011, 0.11, 1.1, 9.5], "600 K": [0.0079, 0.079, 0.78, 7.2], "900 K": [0.0059, 0.059, 0.58, 5.4]}}, "fermi_level_below_the_valence_band_top_eV": {"300 K": [-0.13, -0.07, -0.01, 0.06], "600 K": [-0.35, -0.23, -0.11, 0.02], "900 K": [-0.58, -0.4, -0.22, -0.03]}, "conductivity_mass_in_electron_masses": {"300 K": [3.8, 3.8, 4.0, 4.9], "600 K": [6.0, 6.0, 6.1, 6.9], "900 K": [8.3, 8.3, 8.4, 9.2]}, "seebeck_mass_in_electron_masses": {"300 K": [4.5, 4.6, 4.7, 5.1], "600 K": [4.3, 4.3, 4.3, 4.0], "900 K": [3.6, 3.6, 3.6, 3.4]}, "highest_power_factor_over_relaxation_time_1e10_W_per_m_K2_s": {"300 K": 10, "600 K": 13, "900 K": 13}, "doping_at_that_power_factor_per_cm3": {"300 K": 7e+20, "600 K": 9e+20, "900 K": 1e+21}, "seebeck_coefficient_at_that_power_factor_microvolt_per_K": {"300 K": 161, "600 K": 189, "900 K": 206}, "gap_of_these_bands_eV": 3.89}, "ground_state": {"method": "r²SCAN", "program": "dft", "energy_above_hull_meV_per_atom": 0, "magnetic_order": "none"}, "notes_on_the_results": {"notes": ["The bands have a gap of 3.89 eV, against a gap of 3.89 eV without spin–orbit coupling.", "Within 0.3 eV of their top, the valence bands have maxima at A (one valley) and at A (one valley, 0.08 eV lower). Valleys with a barrier of under 15 meV between them count as one.", "The highest power factor is sought among the dopings of 10¹⁷ to 10²¹ per cm³ that give the coefficient the carriers' own sign, and leave the Fermi level within 0.5 eV of the gap. At 900 K it is still rising at one of those limits."]}, "run_times": {"this_property": ["r²SCAN+SOC single point with band energies, 3 runs (23 atoms, 36 k-points): from 22 s (bands at 9 k-points) to 44 s (bands at 63 k-points) on 16 vCPUs, summing to 89 s.", "BoltzTraP2, band interpolation and Boltzmann transport (23 atoms, 15 bands, 60 irreducible k-points): 5 s on 4 vCPUs (AMD EPYC).", "BoltzTraP2, band interpolation and search for valleys (23 atoms, 15 bands, 60 irreducible k-points): 2 s on 4 vCPUs (AMD EPYC).", "Together these used 24 vCPU-minutes."]}}